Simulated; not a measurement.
{"formula": "CrTa2Se4", "space_group": "C2/m", "property": "relaxed structure and formation energy", "method": {"name": "r²SCAN", "program": "dft", "known_error": "On magnetic metals in our tests, it missed measured formation enthalpies by 0.08 eV per atom and volumes by 2% on average. Its competing phases and elements may have used any of our builds. Put on one zero, their energies agreed within 0.13 meV per atom in nine of ten, but about one magnetic run in fifty ended in another state."}, "notes": ["A learned potential took the relaxation's first steps, and DFT finished it. No distortion of lower symmetry was looked for, except any that an order of spins or orbitals brings, so the crystal may be unstable against one.", "The values with spin–orbit coupling rest on a further run, with no atom moved and the spins started along c. All the others leave it out.", "The hull is built from a list of measured and predicted phases of these elements, in the same method. Most of those were relaxed by a learned potential and then loosely by DFT, which in a few left the potential's cell as it was.", "In our tests the cohesive energies of 22 transition metals missed by 0.4 eV per atom on average, and a compound carries its elements' errors in proportion.", "The states at the Fermi level are averaged over about 0.1 eV.", "A label such as Se1 counts that element's sites, in the structure's order.", "The formation energy is relative to antiferromagnetic bcc Cr, bcc Ta and trigonal Se.", "Our list of phases has no other structure of this formula, so none was compared.", "Without a U, r²SCAN can turn an insulating sulfide or selenide with moments into a metal, as r²SCAN did GaV₄S₈ in our tests, though most such metals had no gap in HSE06 either.", "r²SCAN can give a metal moments that are too large, or that the real one lacks, and can choose the wrong order.", "r²SCAN puts the magnetic metals Cr, Fe and Co too low in energy beside many of their compounds, so this crystal's energy above the hull may be too high."], "values": {"formation_energy_eV_per_atom": -0.846, "energy_above_hull_meV_per_atom": 35, "cohesive_energy_eV_per_atom": 5.06, "band_gap_eV": 0.0, "states_at_fermi_level_per_eV_per_atom": 0.31, "unenhanced_sommerfeld_coefficient_mJ_per_K2_per_mol_of_atoms": 0.73, "density_g_per_cm3": 8.74, "volume_Å3_per_atom": 19.81, "magnetic_order": "antiferromagnetic", "kind_of_order_is_decided_in_this_method": true, "net_moment_μB_per_formula_unit": 0.0, "formation_energy_with_spin_orbit_eV_per_atom": -0.843, "band_gap_with_spin_orbit_eV": 0.0, "states_at_fermi_level_with_spin_orbit_per_eV_per_atom": 0.3, "dimensions_of_bonding": 3, "is_polar": false, "nearest_neighbours_Å": {"Ta–Se": 2.56, "Cr–Se": 2.61}, "neighbours": {"Cr": "6 Se (2 at 2.61 and 4 at 2.64 Å) and 2 Ta at 3.26 Å [CrSe₆ octahedron, angles 83 to 97°]", "Ta": "6 Se at 2.56 to 2.86 Å, 4 Ta (2 at 2.90 and 2 at 3.49 Å) and 1 Cr at 3.26 Å [TaSe₆ octahedron, uneven bonds, angles 76 to 111°]", "Se1": "3 Ta (2 at 2.56 and 1 at 2.58 Å) and 1 Cr at 2.61 Å", "Se2": "2 Cr at 2.64 Å and 3 Ta (2 at 2.71 and 1 at 2.86 Å)"}, "shortest_distances_of_other_pairs_Å": {"Cr–Cr": 3.49}, "lowest_mixture_of_other_formulas": [{"formula": "CrTa3Se6", "space_group": "P6_322", "share_of_atoms": 0.952, "formation_energy_eV_per_atom": -0.925, "structure_is_from": "the Materials Project"}, {"formula": "Cr", "share_of_atoms": 0.048}], "energy_above_that_mixture_meV_per_atom": 35}, "structure": {"cell": {"a": 13.846, "b": 3.489, "c": 6.328, "beta": 114.89}, "sites": [["Cr", "2a", 0, 0, 0], ["Ta", "4i", 0.256, 0, 0.3226], ["Se", "4i", 0.1025, 0, 0.453], ["Se", "4i", 0.3606, 0, 0.0183]], "relaxed_in": "r²SCAN", "before_relaxation": {"source": "a guess, made by putting other elements into a known structure and scaling its cell", "space_group": "C2/m", "cell": {"a": 13.805, "b": 3.543, "c": 6.392, "beta": 115.16}, "sites": [["Cr", "2a", 0, 0, 0], ["Ta", "4i", 0.2575, 0, 0.32], ["Se", "4i", 0.101, 0, 0.446], ["Se", "4i", 0.3647, 0, 0.0254]]}}, "notes_on_the_results": {"notes": ["Through its 6 Se, Cr shares faces with 2 Ta, edges with 2 Cr, and corners with 12 Ta. Through its 6 Se, Ta shares a face with 1 Cr, edges with 6 Ta, and corners with 6 Cr.", "The relaxed crystal is itself among the listed phases, one built by analogy."]}, "run_times": {"relaxation_and_ground_state": ["The learned potential PET-OMat, first guess at the structure, which DFT may not use (7 atoms): 9 s on 4 vCPUs (Intel Xeon).", "r²SCAN single point, 4 runs (7 atoms, spin-polarised): from 8 s (64 k-points) to 28 s (288 k-points, light settings) on 4 vCPUs, summing to 75 s.", "r²SCAN single point, 13 runs (spin-polarised): from 9 s (14 atoms, 144 k-points, light settings) to 71 s (28 atoms, 192 k-points) on 16 vCPUs (Intel Xeon), summing to 8.0 min.", "r²SCAN relaxation, 5 runs (spin-polarised): from 20 s (7 atoms, 288 k-points, 6 steps) to 81 s (14 atoms, 150 k-points, 6 steps) on 16 vCPUs (Intel Xeon), summing to 3.7 min.", "r²SCAN single point with band energies (14 atoms, 384 k-points, bands at 236 k-points, spin-polarised): 60 s on 16 vCPUs (Intel Xeon).", "r²SCAN single point with density of states (14 atoms, 100 k-points, 800-point k-mesh for the density of states, spin-polarised): 50 s on 16 vCPUs (Intel Xeon).", "r²SCAN+SOC single point with density of states (14 atoms, 100 k-points, 800-point k-mesh for the density of states): 2.6 min on 16 vCPUs (Intel Xeon).", "Together these used 4.4 vCPU-hours."]}}